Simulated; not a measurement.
{"formula": "Cs2TeI6", "space_group": "Fm-3m", "property": "point defect", "of": {"defect": "Sn on Te's site"}, "method": {"name": "r²SCAN+rVV10 supercell at one k-point, searched from several starting structures in PBEsol, corrected for its size, and set against HSE06's band edges", "program": "VASP 6.6.1, with our DFT code for the band edges and the permittivity, and pydefect 0.10.1 for the correction", "known_error": "This sort of defect wasn't checked systematically, but donors' levels deeper than 0.1 eV were 0.4 eV from measured ones on average, and anion vacancies' 0.6 eV, and localised holes were up to 0.8 eV too deep; formation energies were 0.5 eV off for Schottky and Frenkel pairs, nearly all in halides, and a like calculation of neutral oxygen vacancies was 0.8 eV off."}, "notes": ["Charges from 0 to −2 were calculated, in a supercell of 54 atoms whose images lie 14.3 Å apart. There, at one mean-value k-point, away from Γ, VASP relaxed nine defect structures with PBEsol, and then, with r²SCAN+rVV10, the best at each charge that the defect held. A relaxation stops, often at its first step in the second functional, once it is predicted to gain under 4 meV more in the first or 8 meV in the second, and that gain is counted. One that runs out of steps may have up to 50 meV left. The size correction (after Kumagai and Oba) uses a static permittivity of 9.0.", "Only the nearest neighbours are listed, so longer bonds may be left out.", "The remaining notes are on the crystal's structure and ground state.", "The gap of a halide in r²SCAN+rVV10 is typically 25 to 35% too narrow, by our tests.", "With spin–orbit coupling a gap in r²SCAN+rVV10 is usually too narrow, so it needn't be nearer the real one than the gap without."], "caution": "Some of these results are doubtful; see the notes after them.", "structure": {"cell": {"a": 11.683}, "sites": [["Cs", "8c", 0.25, 0.25, 0.25], ["Te", "4a", 0, 0, 0], ["I", "24e", 0.252, 0, 0]], "relaxed_in": "r²SCAN+rVV10", "starting_structure": "a calculated one from the Materials Project"}, "values": {"host_band_gap_eV": 1.77, "stable_charges": [0, -1], "further_charges_may_be_stable": true, "transition_levels": [{"charges": "0/-1", "above_valence_band_eV": null, "below_conduction_band_eV": null}], "formation_energy_with_fermi_level_at_valence_band_top_eV": {"0": -0.02, "-1": 1.55, "-2": 3.47}, "formation_energy_with_fermi_level_in_mid_gap_eV": -0.02, "growth_for_these_energies": {"chemical_potentials_from_elements_at_0_K_eV": {"Sn": -1.13, "Te": 0.0}, "in_equilibrium_with": ["elemental Te", "solid CsI from the Materials Project", "solid Cs₂SnI₆ from the Materials Project"]}, "unpaired_electrons": {"0": 0, "-1": 1}}, "ground_state": {"method": "r²SCAN+rVV10", "program": "our DFT code", "energy_above_hull_meV_per_atom": 0, "magnetic_order": "none"}, "notes_on_the_results": {"notes": ["Aligned by the mean electrostatic potential, HSE06's valence-band top lies 0.19 eV below r²SCAN+rVV10's, and its conduction-band bottom 0.13 eV above r²SCAN+rVV10's, whose gap is 1.46 eV with the supercell's settings. These values leave out spin–orbit coupling, which narrows the ground state's gap by 0.23 eV. Unless it is said below, a deep level stays put while those edges move, so its depth changes by that edge's shift.", "The level (0/−1) isn't settled, since if the localised hole comes out too deep, it comes out too near the valence band. The crossing (0/−2) doesn't depend on that, and lies 1.74 eV above the valence-band top.", "At a charge of −2, it has 6 I at 3.10 Å, where Te had 6 I at 2.94 Å. At a charge of 0, it has 6 I at 2.88 Å, where Te had 6 I at 2.94 Å. At a charge of −1 the defect has the localised hole. 27% of its orbital is on one Sn, with 46% in all on six I nearby. The Sn's 6 bonds to I, of 3.10 Å, shorten by between 0.08 and 0.11 Å.", "By these energies the crystal can't form from I₂ at 1000 K and 1 bar (−1.06 eV for I), so the growth that needs the least of that gas is taken, whether or not it is the best.", "No run was made at a positive charge, since the search stops where PBEsol shows no level of the defect's own for more holes, so such a state isn't ruled out.", "These numbers aren't settled, and are only for information. Counted from the valence-band top, the runs put the level (0/−1) at 1.57 eV.", "With the Fermi level less than 0.23 eV below the conduction-band bottom its energy is below zero, so it would form until it had pushed the Fermi level back. When neutral it costs about nothing, so it mixes freely with the host."]}, "run_times": {"this_property": ["Our DFT code, r²SCAN single point, 2 runs (9 atoms): 7 s (3×3×3 k-mesh) and 9 s (5×5×5 k-mesh) on 4 vCPUs (Intel Xeon).", "Our DFT code, r²SCAN single point with band energies, 3 runs (9 atoms, 3×3×3 k-mesh): from 9 s (bands at 15 k-points) to 11 s (bands at 22 k-points) on 4 vCPUs (Intel Xeon), summing to 30 s.", "Our DFT code, HSE06 single point (9 atoms, 4×4×4 k-mesh): 51 s on 16 vCPUs (Intel Xeon).", "Our DFT code, r²SCAN single point with band energies (9 atoms, 4×4×4 k-mesh, bands at 4 k-points): 11 s on 4 vCPUs (Intel Xeon).", "Our DFT code, r²SCAN DFPT Γ-point phonons, permittivity and Born charges with their ground state (9 atoms, 4×4×4 k-mesh, further k-points of its own for the field's response): 54 s on 16 vCPUs (Intel Xeon).", "pydefect, finite-size charge corrections, 15 runs: 2 to 3 s each on 4 vCPUs (AMD EPYC), summing to 35 s.", "Its runs, timed or not, include those on the perfect crystal, and any on an element, but not those behind its hull of competing phases."]}}